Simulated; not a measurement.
{"formula": "Y3Pt4Si4", "space_group": "Immm", "property": "plasma frequency and Fermi velocity", "method": {"name": "r²SCAN", "program": "The DFT code and BoltzTraP2 26.3.1", "known_error": "In our tests on 28 metals, its plasma frequencies missed the measured ones by 13% in the median and were mostly too high, most of all in the magnets Fe and FeSn, at 1.7 and 2.6 times the measured."}, "notes": ["BoltzTraP2 interpolated the bands from 1235 irreducible k-points. The sums over the Fermi surface are at 300 K, without spin–orbit coupling. The plasma frequency is Drude's, unscreened. All electrons are taken to have one mean free path λ, which isn't calculated. Correlations that make electrons heavier are left out."], "values": {"plasma_frequency_eV": 3.77, "rms_fermi_velocity_1e5_m_per_s": 4.15, "resistivity_times_mean_free_path_1e-16_ohm_m2": 15.3, "lowest_plasma_frequency_eV": 3.21, "highest_plasma_frequency_eV": 4.17, "resistivity_times_mean_free_path_along_best_axis_1e-16_ohm_m2": 12.2, "resistivity_times_mean_free_path_along_worst_axis_1e-16_ohm_m2": 23.8}, "structure": {"cell": {"a": 4.043, "b": 4.138, "c": 24.4}, "sites": [["Y", "2a", 0, 0, 0], ["Y", "4j", 0.5, 0, 0.3549], ["Pt", "4i", 0, 0, 0.2463], ["Pt", "4j", 0.5, 0, 0.0961], ["Si", "4i", 0, 0, 0.4516], ["Si", "4j", 0.5, 0, 0.1926]], "relaxed_in": "r²SCAN", "starting_structure": "a calculated one from the Alexandria database"}, "ground_state": {"method": "r²SCAN", "program": "dft", "energy_above_hull_meV_per_atom": 14, "magnetic_order": "none"}, "notes_on_the_results": {"notes": ["The plasma frequency is 4.17 eV along a, 3.86 along b and 3.21 along c, with a root mean square of 3.77. On their own k-mesh, these sums have 0.58 states per eV and atom at the Fermi level.", "The resistivity times λ is 12.2 × 10⁻¹⁶ Ω m² along a, 13.8 along b and 23.8 along c, with a harmonic mean of 15.3."]}, "run_times": {"this_property": ["r²SCAN single point with band energies, 7 runs (11 atoms, 240 k-points): from 10 s (bands at 86 k-points) to 36 s (bands at 1,235 k-points) on 16 vCPUs (AMD EPYC), summing to 2.4 min.", "BoltzTraP2, band interpolation and Boltzmann transport, 4 runs (11 atoms, 8 bands): from 4 s (86 irreducible k-points) to 19 s (1,235 irreducible k-points) on 4 vCPUs (Intel Xeon), summing to 36 s.", "Together these used 40 vCPU-minutes."]}}